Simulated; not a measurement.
{"formula": "CuMg2GaSe4", "space_group": "I-42m", "property": "point defect", "of": {"defect": "Mg on Ga's site"}, "method": {"name": "r²SCAN supercell at one k-point, searched from several starting structures in PBEsol, corrected for its size, and set against HSE06's band edges", "program": "VASP 6.6.1, with our DFT code for the band edges and the permittivity, and pydefect 0.10.1 for the correction", "known_error": "This sort of defect wasn't checked systematically, but donors' levels deeper than 0.1 eV were 0.4 eV from measured ones on average, and anion vacancies' 0.6 eV, and localised holes were up to 0.8 eV too deep; formation energies were 0.5 eV off for Schottky and Frenkel pairs, nearly all in halides, and a like calculation of neutral oxygen vacancies was 0.8 eV off."}, "notes": ["Charges from +1 to −1 were calculated, in a supercell of 48 atoms whose images lie 10.8 Å apart. There, at one mean-value k-point, away from Γ, VASP relaxed eight defect structures with PBEsol, and then, with r²SCAN, the best at each charge that the defect held. A relaxation stops, often at its first step in the second functional, once it is predicted to gain under 4 meV more in the first or 8 meV in the second, and that gain is counted. One that runs out of steps may have up to 50 meV left. The size correction (after Kumagai and Oba) uses a static permittivity of 8.4 to 8.6 by axis.", "Only the nearest neighbours are listed, so longer bonds may be left out.", "The remaining notes are on the crystal's structure and ground state.", "r²SCAN puts Cu's and Ag's filled d levels too high, so such a compound's gap is typically 0.6 to 1.1 eV too narrow, and can close."], "caution": "Some of these results are doubtful; see the notes after them.", "structure": {"cell": {"a": 5.779, "c": 11.509}, "sites": [["Cu", "2a", 0, 0, 0], ["Mg", "4d", 0, 0.5, 0.25], ["Ga", "2b", 0, 0, 0.5], ["Se", "8i", 0.2481, 0.2481, 0.3837]], "relaxed_in": "r²SCAN", "starting_structure": "a calculated one, made by putting other elements into a structure from the Materials Project or the Crystallography Open Database and relaxing it with the learned potential PET-OMat"}, "values": {"host_band_gap_eV": 2.21, "stable_charges": [0, -1], "further_charges_may_be_stable": true, "transition_levels": [{"charges": "0/-1", "above_valence_band_eV": 0.51, "below_conduction_band_eV": 1.7, "kind": "hole localised at the defect"}], "formation_energy_with_fermi_level_at_valence_band_top_eV": {"0": 0.84, "-1": 1.36}, "formation_energy_with_fermi_level_in_mid_gap_eV": 0.25, "growth_for_these_energies": {"favours_the_defect": "most", "chemical_potentials_from_elements_at_0_K_eV": {"Mg": -2.47, "Ga": -1.34}, "in_equilibrium_with": ["the phases into which the crystal would decompose, in its place", "solid MgSe from the Materials Project", "solid CuGaSe₂ from the Materials Project", "solid Cu₂GaSe₃ from OQMD"]}, "opposite_growth": {"chemical_potentials_from_elements_at_0_K_eV": {"Mg": -2.09, "Ga": -0.53}, "in_equilibrium_with": ["the phases into which the crystal would decompose, in its place", "solid MgSe from the Materials Project", "solid GaSe from the Materials Project"], "adds_to_formation_energy_eV": 0.44}, "unpaired_electrons": {"0": 1, "-1": 0}, "capture_of_a_carrier": {"charge_before": 0, "captures": "electron", "zero_phonon_line_eV": 1.7, "relaxation_energy_eV": 0.1, "mean_phonon_energy_meV": null, "huang_rhys_factor": null, "classical_barrier_to_nonradiative_capture_eV": null, "emission_peak_if_radiative_eV": 1.6, "emission_width_at_300_K_eV": 0.17}}, "ground_state": {"method": "r²SCAN", "program": "our DFT code", "energy_above_hull_meV_per_atom": 30, "magnetic_order": "none"}, "notes_on_the_results": {"notes": ["Aligned by the mean electrostatic potential, HSE06's valence-band top lies 0.66 eV below r²SCAN's, and its conduction-band bottom 0.13 eV above r²SCAN's, whose gap is 1.43 eV with the supercell's settings. Unless it is said below, a deep level stays put while those edges move, so its depth changes by that edge's shift.", "At the level (0/−1) the hole is localised on and around one Cu (one with 4 Se neighbours). Its energy is taken from the orbital that it empties, in the distorted cell with that orbital filled, since r²SCAN would spread it out, and moves with the valence-band top from r²SCAN to HSE06. It isn't known whether the defect can turn positive, since no starting structure put a second hole into the first one's distortion.", "At a charge of −1, it has 4 Se at 2.54 Å, where Ga had 4 Se at 2.43 Å. At a charge of 0 the defect has the localised hole. 32% of its orbital is on one Cu, with 32% on another Cu and 12% in all on two Se, up to 7.0 Å away. The first Cu's 4 bonds to Se, of 2.43 to 2.46 Å, change by between −0.01 and +0.02 Å.", "These energies put the crystal 30 meV per atom above its competing phases of other formulas, so it is taken as level with them, which narrows the chemical potentials' range or fixes them.", "At a charge of 0 the defect can capture an electron from the conduction-band bottom, which frees 1.70 eV. The atoms then move, by 0.8 amu^½ Å in mass-weighted distance, and give 0.10 eV to phonons, so the emission peaks at 1.60 eV. Of that relaxation, 0.06 eV is the correction for the cell's size, mostly for the ions' polarisation beyond it. The motion and its forces are only those within the cell. They relax too little within the cell for the phonons' energy to be told from noise, but by a classical estimate the band is 0.17 eV wide at half its height at 300 K. As it came, that energy is 32 meV, for a Huang–Rhys factor of 3.1, which is only for information. The two states' parabolas cross 6.4 eV up, which is the classical barrier to capture without light. Any error in HSE06's gap passes into these energies. With so little relaxation the barrier can't be told from noise either. In our tests in GaN, this method's emission peaks were 0.15 to 0.9 eV too low.", "With the Fermi level less than 0.85 eV below the conduction-band bottom its energy is below zero, so it would form until it had pushed the Fermi level back."]}, "run_times": {"this_property": ["Our DFT code, r²SCAN single point (8 atoms, 75 k-points): 12 s on 4 vCPUs (Intel Xeon Platinum 8488C).", "Our DFT code, HSE06 single point with band energies (8 atoms, 75 k-points, bands at 2 k-points): 62 s on 16 vCPUs (AMD EPYC).", "Our DFT code, r²SCAN single point with band energies (8 atoms, 5×5×5 k-mesh, bands at 4 k-points): 7 s on 4 vCPUs (Intel Xeon 6975P-C).", "Our DFT code, r²SCAN DFPT Γ-point phonons, permittivity and Born charges with their ground state (8 atoms, 147 k-points, further k-points of its own for the field's response): 2.2 min on 4 vCPUs (Intel Xeon 6975P-C).", "pydefect, finite-size charge corrections, 11 runs: 2 to 3 s each on 4 vCPUs, summing to 27 s.", "Its runs, timed or not, include those on the perfect crystal, and any on an element, but not those behind its hull of competing phases."]}}